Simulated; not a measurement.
{"formula": "Ac4AlTe3", "space_group": "Pm-3m", "property": "electric field gradients and quadrupole couplings", "method": {"name": "r²SCAN+rVV10", "program": "dft", "known_error": "In our tests on 74 crystals, 83 quadrupole couplings of various elements lay typically 10% from the measured ones, and within 25% four times in five, though small ones can be far off."}, "notes": ["The gradients are for atoms at rest. Vzz is the tensor's principal value of largest size. A site's number counts its element's sites in the structure's order.", "Spin–orbit coupling is left out, which can move the gradients at and beside Te. In our tests it moved some heavy elements' by next to nothing, and Bi's in Bi₂Se₃ by over half."], "caution": "Some of these results are doubtful; see the notes after them.", "values": {"sites": {"Al": {"Vzz_1e21_V_per_m2": 0.0}, "Ac1": {"Vzz_1e21_V_per_m2": 0.0}, "Ac2": {"Vzz_1e21_V_per_m2": -7.11, "asymmetry": 0.0, "Vzz_axis": "along ⟨100⟩ (towards a neighbouring Al)"}, "Te": {"Vzz_1e21_V_per_m2": 5.8, "asymmetry": 0.0}}}, "structure": {"cell": {"a": 6.684}, "sites": [["Al", "1a", 0, 0, 0], ["Ac", "1b", 0.5, 0.5, 0.5], ["Ac", "3d", 0.5, 0, 0], ["Te", "3c", 0, 0.5, 0.5]], "relaxed_in": "r²SCAN+rVV10", "starting_structure": "a calculated one from the Alexandria database"}, "ground_state": {"method": "r²SCAN+rVV10", "program": "dft", "energy_above_hull_meV_per_atom": 20, "magnetic_order": "none"}, "notes_on_the_results": {"notes": ["At Te, a coarser mesh of k-points may change the gradient by up to a quarter, or by 0.04 × 10²¹ V/m² where it is small.", "We haven't compared a gradient at Ac2 with measurement, so the known error doesn't cover it."]}, "run_times": {"this_property": ["r²SCAN+rVV10 single point with electric field gradients (8 atoms, 1,372 k-points): 16 s on 16 vCPUs (Intel Xeon).", "r²SCAN+rVV10 single point with electric field gradients (8 atoms, 686 k-points): 46 s on 4 vCPUs (Intel Xeon).", "Together these used 7.3 vCPU-minutes."]}}